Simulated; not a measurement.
{"formula": "SrCuAgGe2", "space_group": "I-4m2", "property": "plasma frequency and Fermi velocity", "method": {"name": "r²SCAN", "program": "The DFT code and BoltzTraP2 26.3.1", "known_error": "In our tests on 28 metals, its plasma frequencies missed the measured ones by 13% in the median and were mostly too high, most of all in the magnets Fe and FeSn, at 1.7 and 2.6 times the measured."}, "notes": ["BoltzTraP2 interpolated the bands from 180 irreducible k-points. The sums over the Fermi surface are at 300 K, without spin–orbit coupling. The plasma frequency is Drude's, unscreened. All electrons are taken to have one mean free path λ, which isn't calculated. Correlations that make electrons heavier are left out."], "values": {"plasma_frequency_eV": 5.6, "rms_fermi_velocity_1e5_m_per_s": 8.99, "resistivity_times_mean_free_path_1e-16_ohm_m2": 14.2, "lowest_plasma_frequency_eV": 5.08, "highest_plasma_frequency_eV": 6.52, "resistivity_times_mean_free_path_along_best_axis_1e-16_ohm_m2": 11.0, "resistivity_times_mean_free_path_along_worst_axis_1e-16_ohm_m2": 16.7}, "structure": {"cell": {"a": 4.367, "c": 10.502}, "sites": [["Sr", "2a", 0, 0, 0], ["Cu", "2c", 0, 0.5, 0.25], ["Ag", "2d", 0, 0.5, 0.75], ["Ge", "4e", 0, 0, 0.3809]], "relaxed_in": "r²SCAN", "starting_structure": "a calculated one from the Open Quantum Materials Database"}, "ground_state": {"method": "r²SCAN", "program": "dft", "energy_above_hull_meV_per_atom": 34, "magnetic_order": "none"}, "notes_on_the_results": {"notes": ["The plasma frequency is 5.08 eV in the ab plane and 6.52 along c, with a root mean square of 5.60. On their own k-mesh, these sums have 0.30 states per eV and atom at the Fermi level.", "The resistivity times λ is 16.7 × 10⁻¹⁶ Ω m² in the ab plane and 11.0 along c, with a harmonic mean of 14.2."]}, "run_times": {"this_property": ["r²SCAN single point with band energies, 3 runs (5 atoms, 512 k-points): from 16 s (bands at 89 k-points) to 33 s (bands at 320 k-points) on 4 vCPUs (AMD EPYC), summing to 73 s.", "BoltzTraP2, band interpolation and Boltzmann transport, 2 runs (5 atoms, 3 bands): 7 s (89 irreducible k-points) and 8 s (180 irreducible k-points) on 4 vCPUs (AMD EPYC).", "Together these used 5.9 vCPU-minutes."]}}